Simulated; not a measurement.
{"formula": "KLiVF6", "space_group": "C2", "property": "magnetic ground state among collinear orders", "method": {"name": "r²SCAN+U (U = 1 eV on V)", "program": "dft", "known_error": "On oxides and halides with a U in our tests, it told rightly whether a magnet has a net moment or is an antiferromagnet in 158 of 184, missed measured ordered moments by 0.3 μB on average, and gave an order to 10 of 11 that really have none. Its competing phases and elements may have used any of our builds. Put on one zero, their energies agreed within 0.13 meV per atom in nine of ten, but about one magnetic run in fifty ended in another state."}, "notes": ["The moments are spins alone, and a site's is that within a sphere whose radius is about 0.4 of its atom's shortest bond.", "The crystal's structure is within 0.1 Å of space group P312.", "In our tests on five chlorides and bromides, the gap in r²SCAN with a U was up to 1.5 eV too narrow. We have tested no fluoride, whose gap may be several eV too narrow.", "A U can give moments to a compound with one d electron that really has none, as it does the metal SrVO₃, and VO₂, whose ions really pair.", "With a U, an order of the d orbitals can distort a crystal far more than it really does."], "caution": "Some of these results are doubtful; see the notes after them.", "values": {"magnetic_order": "ferromagnetic", "kind_of_order_is_decided_in_this_method": false, "net_moment_μB_per_formula_unit": 1.0, "magnetisation_T": 0.089, "site_moments_μB": {"V": 0.79}}, "structure": {"cell": {"a": 5.167, "b": 8.944, "c": 5.675, "beta": 90.11}, "sites": [["K", "2a", 0, 0, 0], ["Li", "2b", 0, 0.6719, 0.5], ["V", "2b", 0, 0.3354, 0.5], ["F", "4c", 0.1238, 0.4905, 0.6817], ["F", "4c", 0.1668, 0.1954, 0.6838], ["F", "4c", 0.205, 0.8169, 0.6872]], "relaxed_in": "r²SCAN+U (U = 1 eV on V)", "starting_structure": "a calculated one from the Alexandria database"}, "ground_state": {"method": "r²SCAN+U", "program": "dft", "energy_above_hull_meV_per_atom": 11}, "notes_on_the_results": {"notes": ["The lowest orders that were compared lie within 1 meV per magnetic atom of each other, so in this method the crystal would order only below about 10 K, if at all, unless other pairs of spins couple more strongly.", "The crystal's relaxation began in space group P312 with 9 atoms in the primitive cell, and didn't keep that symmetry.", "The magnetic order is undecided, since the lowest states are too close to rank with confidence. One of them has opposed spins and no net moment, and the values are for another.", "This is the lowest state found from seven collinear starts. With the full k-points, and relaxed only where that promised a gain, the best other state, in which the share of V–V pairs that are opposed is none at 5.17 Å and all at 5.68 Å, lies within 0.1 meV per V of it.", "The electrons with a U may settle in several states, and this is the lowest that a search found in this cell. The orbitals with a U have less symmetry than the starting structure, and the atoms were free to follow."]}}